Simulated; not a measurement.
{"formula": "Ir", "space_group": "Fm-3m", "property": "relaxed structure and ground state", "method": {"name": "HSEsol", "program": "dft", "in_general": "The crystal is relaxed with density functional theory in a plane-wave PAW code, using HSEsol, a hybrid of PBEsol with a quarter of exact exchange at short range, with spin. DFT starts from a learned potential's guess (PET-MAD or PET-OMat) where that lies near the starting structure, and from the starting structure too where the guess goes far. A few collinear magnetic orders are tried wherever a moment survives, and the relaxation keeps the starting symmetry unless such an order lowers it. All this is at 0 K, for perfectly ordered crystals, without zero-point energy, spin–orbit coupling, a Hubbard U or long-range dispersion forces. Here r²SCAN relaxes each crystal first and searches its magnetic orders. HSEsol then relaxes it again on a coarser k-mesh, and its energy is corrected to the usual mesh by the change that r²SCAN shows between the two. In HSE06, where we tested it, that leaves an error of about 2 meV per atom in an insulator, and up to 20 in a metal. Where both functionals give a crystal no moments and a gap of over 0.15 eV, and r²SCAN shows that the coarser mesh displaces its structure, that is corrected in the same way.", "caveats": ["HSEsol keeps HSE06's screening length, which HSE06's authors chose partly by its agreement with 13 solids' measured band gaps."]}, "notes": ["HSEsol began from r²SCAN's result, and ran on a coarser k-mesh. Its energy is corrected to the usual mesh by the change that r²SCAN shows between the two, which in a metal leaves it uncertain by 5 to 20 meV per atom."], "values": {"volume_Å3_per_atom": 13.74, "density_g_per_cm3": 23.22, "formation_energy_eV_per_atom": 0.0, "band_gap_eV": 0.0, "magnetic_order": "none"}, "structure": {"cell": {"a": 3.802}, "sites": [["Ir", "4a", 0, 0, 0]], "relaxed_in": "HSEsol", "starting_structure": "a measured one from the Crystallography Open Database", "before_relaxation": {"space_group": "Fm-3m", "cell": {"a": 3.839}, "sites": [["Ir", "4a", 0, 0, 0]]}}, "measured": ["Measured at an unlisted temperature: a = 3.839 Å (Wyckoff, Crystal Structures, volume 1, 1963; COD 9008470). The relaxed volume is 2.9% smaller."], "notes_on_the_results": {"notes": ["Relaxed Ir: space group Fm-3m, 1 atom in the primitive cell, 13.74 Å³ per atom, 23.22 g/cm³", "Neighbours: Ir has 12 Ir at 2.69 Å [cuboctahedron].", "Formation energy: 0.000 eV per atom, from fcc Ir (space group Fm-3m).", "Magnetism: no moments. No lower state with moments came from a search in r²SCAN, or from a start with high spins in HSEsol.", "r²SCAN had relaxed the crystal to 14.20 Å³ per atom.", "Band gap (HSEsol): none, so it is a metal."]}, "run_times": {"this_calculation": ["r²SCAN single point, 7 runs: from 1 s (1 atom, 16×16×16 k-mesh, light settings) to 9 s (2 atoms, 2,048 k-points, spin-polarised, light settings) on 4 vCPUs (AMD EPYC), summing to 23 s.", "r²SCAN relaxation, 2 runs (1 atom): 4 s (18×18×18 k-mesh, 5 steps) and 6 s (24×24×24 k-mesh, 4 steps) on 4 vCPUs (AMD EPYC).", "HSEsol single point, 3 runs (1 atom, 14×14×14 k-mesh): from 14 s to 30 s (spin-polarised) on 16 vCPUs, summing to 72 s.", "HSEsol relaxation (1 atom, 14×14×14 k-mesh, 5 steps): 79 s on 16 vCPUs (AMD EPYC).", "Together these used 42 vCPU-minutes."]}}